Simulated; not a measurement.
{"formula": "Ag3AsO4", "space_group": "R3c", "property": "band gap under pressure", "method": {"name": "r²SCAN, from cells of slightly less and more volume with the shape and atoms relaxed, at 0 K", "program": "dft", "known_error": "In our tests of r²SCAN on nine mostly stiff crystals without moments, the gap's dE/d ln V was on average 1.0 eV from the measured one and its dE/dP 7 meV per GPa, though a soft crystal's error per GPa can be many times that."}, "notes": ["The remaining notes are on the crystal's structure and ground state.", "r²SCAN puts Cu's and Ag's filled d levels too high, so such a compound's gap is typically 0.8 to 1.5 eV too narrow, and can close."], "caution": "Some of these results are doubtful; see the notes after them.", "values": {"gap_slope_with_pressure_meV_per_GPa": null, "gap_slope_with_log_volume_eV": null, "least_direct_gap_slope_with_log_volume_eV": null, "hydrostatic_bulk_modulus_GPa": 77.4}, "structure": {"cell": {"a": 8.695, "c": 10.609}, "sites": [["Ag", "18b", 0.0305, 0.2667, 0], ["As", "6a", 0, 0, 0.237], ["O", "6a", 0, 0, 0.396], ["O", "18b", 0.2123, 0.0951, 0.1814]], "relaxed_in": "r²SCAN", "starting_structure": "a calculated one from the Alexandria database"}, "ground_state": {"method": "r²SCAN", "program": "dft", "energy_above_hull_meV_per_atom": 7, "band_gap_eV": 0.39, "magnetic_order": "none"}, "notes_on_the_results": {"notes": ["With 1% less and more volume (steps of 0.01 in ln V), and the shape and atoms relaxed, the pressure changes by +0.80 and −0.74 GPa, which is a bulk modulus of 77.4 GPa. Each 1% of volume changes a by 0.43% and c by 0.15%.", "The r²SCAN gap changes by −14 meV when squeezed and by +20 meV when stretched. Those make no single slope. The squeezed side alone gives a dE/d ln V of 1.37 eV and the stretched side 1.99, and neither counts as a result.", "The least direct gap changes by −6 meV when squeezed and by +10 meV when stretched. Those make no single slope. The squeezed side alone gives a dE/d ln V of 0.58 eV and the stretched side 1.04, and neither counts as a result.", "The remaining notes are on the crystal's structure and ground state.", "The crystal lies 7 meV per atom above another structure of this formula, one built by analogy with a form of Ag₃VO₄, in space group C2/c."]}, "run_times": {"this_property": ["r²SCAN relaxation in a fixed cell, 5 runs (16 atoms, 196 k-points): from 11 s (1 step) to 23 s (5 steps) on 16 vCPUs (AMD EPYC), summing to 85 s.", "r²SCAN single point with band energies, 3 runs (16 atoms, 108 k-points, bands at 28 k-points): 25 to 26 s each on 4 vCPUs (AMD EPYC), summing to 76 s.", "Together these used 28 vCPU-minutes."]}}